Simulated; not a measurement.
{"title": "Selective deposition: the packing of a layer of HCOOH [formic acid] on bare W(110)", "series": [{"series": "Selective deposition: a layer of HCOOH [formic acid] on each surface", "what_changes": "the surface"}, {"series": "Selective deposition: a layer of each inhibitor on bare W(110)", "what_changes": "the inhibitor"}], "layer": "a layer of CHO₂ from HCOOH, held by O–W bonds", "equation": "HCOOH → CHO₂* + ½ H₂", "notation": "A star marks what is bound to the surface.", "method": {"slab": "The slab was cut from the bulk crystal, with 4 atomic layers. The lowest 2 are held at the bulk's places. Its pattern was then repeated in a wider cell. For this record DFT relaxed all but the 42 held atoms of the slab's 84 (W₈₄), in a periodic cell of 12.94 by 12.94 Å at 118° (1.48 nm²) that is 22.5 Å high.", "dft": "Plane-wave PAW DFT, with a cutoff of 540 eV (around which the plane waves fade out), a 2×2 mesh of k-points shifted from Γ by 0.5 and 0.5 of a step, Gaussian smearing of 0.2 eV and a dipole correction. Each gas is one molecule in a box, at the same cutoff. Structures were converged on r²SCAN+rVV10's own forces, nearly always to 0.04 eV/Å, and to 0.1 unless a doubt says otherwise, by our optimiser, in which a learned potential only chooses the next point. Each energy is then a single point with a search for lower electronic states, magnetic ones included. The values in optB88-vdW, rev-vdW-DF2 and RPBE are such single points on r²SCAN+rVV10's structures, and not those methods' own minima or saddles. RPBE has no dispersion term, so can put a state that dispersion binds, as it does a large adsorbed molecule, far too high.", "form": "Its form is the product of a first reaction on the clean face: scission of its O–H bond. Our rule on r²SCAN+rVV10's rates picked it as the likeliest to last, of the forms that were calculated. The hydrogen that it leaves on the face is taken to go as H₂, with no barrier calculated. The fragment may well go on to lose more, which this layer leaves out.", "search": "Molecules were added one at a time, from 1173 starts in all, which the potential PET-MAD (PET-MAD-S 1.6, learned from r²SCAN without spin), with D3(BJ) added, relaxed and ranked. The molecules could change their sites, and evenly spaced starts were tried too. The best were also annealed from 450 K with a second learned potential. At each listed coverage DFT took a few steps from the best few of each search, and relaxed the lowest. A lower packing may exist.", "lower_forms": "In r²SCAN+rVV10, a start from the packing of an inhibitor with other tails found the cell with 4 molecules 0.07 eV lower, the cell with 6 molecules 0.15 eV lower, the cell with 7 molecules 0.07 eV lower, the cell with 10 molecules 0.27 eV lower and the cell with 11 molecules 0.37 eV lower. DFT relaxed each such form, in which molecules or protons have moved, and perhaps some of the face's own atoms and bonds. The energies below are the lowest forms', but the structures, their other properties and the run times are the first search's. The energy of taking one molecule from the full layer, or of filling its hole, doesn't use that other inhibitor's packing."}, "known_errors": ["This method's transition states missed our check against measurements: r²SCAN+rVV10 put 18 of 19, mostly of small molecules on silicon and metals, lower against the gas than experiments do, and was off by 0.38 eV on average (76% of their mean size, or 3.7 decades in a rate at 250 °C), and rev-vdW-DF2 by 0.30 eV (59%). A second check judged r²SCAN+rVV10's mean errors by pass marks that we fixed beforehand. Its measurements are mostly of small molecules, and its desorptions mostly of weakly bound ones, near 200 K. The 55 free-energy barriers to desorption from metals were 22% off, mostly too high, which passes, but is no better than guessing one value for all (rev-vdW-DF2 was 30% off, mostly too low, and misses). Without Au and Ag r²SCAN+rVV10's error is 32%, which would miss. The 31 on bare oxides and graphite were 18% off, which passes (rev-vdW-DF2 was 29% off, and misses). The 20 prefactors of desorption were 1.5 decades off, mostly too high, which only just passes, but is no better than guessing one value for all. The 16 free-energy barriers to a first reaction on metals were 26% off, mostly too low, which misses (rev-vdW-DF2 was 26% off, mostly too low, and misses). The 14 free-energy barriers to a layer's decomposition on metals were 51% off, mostly too high, which misses, and is no better than guessing one value for all (rev-vdW-DF2 was 50% off, and misses). The worst was four times too high, in a perfect layer that left its fragments no free site, and 3 more layers gave no value. The 10 chances that a precursor reacts at a collision were 4.2 decades off, too high in 8, which misses, and is no better than guessing one value for all (rev-vdW-DF2 was 4.0 decades off, too high in 8, and misses). About half of those references are our estimates from the dose that saturates a face, whereas the calculation is for its best site. The 12 chances that H₂ or CH₄ reacts at a collision with a metal were 1.6 decades off, too high in 12, which passes (rev-vdW-DF2 was 1.0 decades off, too high in 10, and passes). The 43 full layers' densities were 27% off, which misses. On metals the outcome was right for 42 of 43 molecules that react on heating, and 18 of 27 that leave whole, which misses. Another 5 of its slowest cases hadn't ended. No rate was checked for a precursor of Mo, Ru or Hf, on a native oxide, or for any precursor on a layer.", "Of 30 random early layers that were searched again, twice as hard and from another seed, 28 (nine on conductors) were compared in r²SCAN+rVV10, as the other two had since been given another form. The full layer's count changed in 10 (36%), by one molecule in seven and by two in three, so its density is rough. At the same coverage the mean energy of adding moved by 0.05 eV on average (4% of its mean size), either way. The first molecule's moved by over 0.1 eV in five, and by 0.69 eV (32%) at most.", "Every molecule takes one form, that of the first on the clean face, and counts only if it lies about as close to the face as that. Later reactions, such as further bonds to the face or cross-links, are left out, as are the barriers to adding each molecule. The cell holds a whole number of molecules, so the density comes in steps of 0.67 per nm². A real layer has disorder and gaps that so small a cell can't show.", "Energies are electronic ones, extrapolated to no smearing, with no zero-point, thermal or entropy terms and no spin–orbit coupling. They hold for this slab and coverage, and the slab's size wasn't varied for this case.", "These are calculated steps on ideal slabs, and no forecast of whether or where a film grows, even where the methods agree. A rule that we built on such steps called 22 of 50 published cases of selective deposition rightly (44%), where always saying “no selectivity” gets 25."], "doubts": ["Some of these results are doubtful; see the notes after them."], "coverages": {"about": "An energy of adding is the equation's, for each molecule that was added since the row before, and is negative where that is favourable. Heights are those of each molecule's top atom above the clean face's four highest heavy atoms. The hidden share and the widest opening (a circle's diameter) are of the molecules' van der Waals spheres, seen from straight above. The spacing is the mean distance to the nearest molecule's foot. Charges are Bader's, for each molecule's largest fragment. All but the energies are r²SCAN+rVV10's.", "in_order": [{"molecules": 0, "per_nm2": 0.0, "dipole_e_Å": 0.07, "work_function_eV": 4.96}, {"molecules": 1, "per_nm2": 0.7, "energy_of_adding_eV": {"r²SCAN+rVV10": -2.18, "rev-vdW-DF2": -2.01, "optB88-vdW": -2.1, "RPBE": -1.31}, "bonds_to_the_face": {"O–W": {"for_each_molecule": 2.0, "mean_Å": 2.09}}, "heights_Å": [3.9], "spacing_Å": 12.9, "hidden_share": 0.1, "widest_opening_Å": 10.7, "charge_e": -0.72, "dipole_e_Å": 0.37, "work_function_eV": 4.6}, {"molecules": 2, "per_nm2": 1.3, "bonds_to_the_face": {"O–W": {"for_each_molecule": 2.0, "mean_Å": 2.09}}, "heights_Å": [3.9, 3.9], "spacing_Å": 3.9, "hidden_share": 0.19, "widest_opening_Å": 9.1, "charge_e": -0.72, "dipole_e_Å": 0.61, "work_function_eV": 4.31}, {"molecules": 3, "per_nm2": 2.0, "bonds_to_the_face": {"O–W": {"for_each_molecule": 2.7, "mean_Å": 2.12}, "C–W": {"for_each_molecule": 0.7, "mean_Å": 2.43}}, "heights_Å": [2.8, 3.8, 3.8], "spacing_Å": 3.9, "hidden_share": 0.29, "widest_opening_Å": 8.7, "charge_e": -0.95, "dipole_e_Å": 0.68, "work_function_eV": 4.22}, {"molecules": 4, "per_nm2": 2.7, "bonds_to_the_face": {"O–W": {"for_each_molecule": 2.0, "mean_Å": 2.09}}, "heights_Å": [3.8, 3.8, 3.8, 3.9], "spacing_Å": 3.4, "hidden_share": 0.37, "widest_opening_Å": 6.7, "charge_e": -0.72, "dipole_e_Å": 0.97, "work_function_eV": 3.87}, {"molecules": 6, "per_nm2": 4.0, "bonds_to_the_face": {"O–W": {"for_each_molecule": 2.3, "mean_Å": 2.12}, "C–W": {"for_each_molecule": 0.3, "mean_Å": 2.42}}, "heights_Å": [2.8, 3.8, 3.8, 3.8, 3.8, 3.8], "spacing_Å": 3.9, "hidden_share": 0.58, "widest_opening_Å": 5.9, "charge_e": -0.83, "dipole_e_Å": 1.16, "work_function_eV": 3.62}, {"molecules": 7, "per_nm2": 4.7, "bonds_to_the_face": {"O–W": {"for_each_molecule": 2.3, "mean_Å": 2.12}, "C–W": {"for_each_molecule": 0.3, "mean_Å": 2.42}}, "heights_Å": [2.8, 3.8, 3.8, 3.8, 3.8, 3.8, 3.8], "spacing_Å": 3.9, "hidden_share": 0.67, "widest_opening_Å": 4.8, "charge_e": -0.81, "dipole_e_Å": 1.29, "work_function_eV": 3.46}, {"molecules": 9, "per_nm2": 6.1, "bonds_to_the_face": {"O–W": {"for_each_molecule": 2.0, "mean_Å": 2.1}}, "heights_Å": [3.8, 3.8, 3.8, 3.8, 3.8, 3.8, 3.8, 3.8, 3.8], "spacing_Å": 3.9, "hidden_share": 0.83, "widest_opening_Å": 1.9, "charge_e": -0.72, "dipole_e_Å": 1.61, "work_function_eV": 3.06}, {"molecules": 10, "per_nm2": 6.7, "bonds_to_the_face": {"O–W": {"for_each_molecule": 2.0, "mean_Å": 2.1}}, "heights_Å": [3.8, 3.8, 3.8, 3.8, 3.8, 3.8, 3.8, 3.8, 3.8, 3.8], "spacing_Å": 3.5, "hidden_share": 0.9, "widest_opening_Å": 1.8, "charge_e": -0.71, "dipole_e_Å": 1.63, "work_function_eV": 3.04}, {"molecules": 11, "per_nm2": 7.4, "is": "the full layer", "bonds_to_the_face": {"O–W": {"for_each_molecule": 1.9, "mean_Å": 2.08}}, "heights_Å": [3.8, 3.8, 3.8, 3.8, 3.8, 3.8, 3.8, 3.8, 3.8, 3.8, 4.3], "spacing_Å": 3.0, "hidden_share": 0.95, "widest_opening_Å": 0.5, "charge_e": -0.69, "dipole_e_Å": 1.13, "work_function_eV": 3.64}, {"molecules": 12, "per_nm2": 8.1, "is": "one more than the full layer", "bonds_to_the_face": {"O–W": {"for_each_molecule": 1.8, "mean_Å": 2.06}}, "heights_Å": [3.8, 3.8, 3.8, 3.8, 3.8, 3.8, 3.8, 3.8, 3.8, 4.1, 4.2, 4.3], "spacing_Å": 2.9, "hidden_share": 0.97, "widest_opening_Å": 0.5, "charge_e": -0.67, "dipole_e_Å": 0.43, "work_function_eV": 4.48}]}, "full_layer": {"criterion": "By our own criterion the layer is full once further molecules would each gain over 1.8 eV less than the first, on average. That is, roughly and within bounds of our own, how much more weakly a molecule could bind and still be taken up and stay at 200 °C.", "molecules": 11, "per_nm2": 7.4, "count_by_each_method_among_the_listed_coverages": {"r²SCAN+rVV10": 11, "rev-vdW-DF2": 11, "optB88-vdW": 11, "RPBE": 11}}, "values": [{"quantity": "the energy of adding the first molecule", "eV": {"r²SCAN+rVV10": -2.18, "rev-vdW-DF2": -2.01, "optB88-vdW": -2.1, "RPBE": -1.31}, "agreement": "The slab's 3 methods with dispersion agree on the sign, and span 0.17 eV, or 8% of r²SCAN+rVV10's value. RPBE, without dispersion, has the same sign as r²SCAN+rVV10."}, {"quantity": "the mean energy of adding a molecule, up to the full layer", "eV": {"r²SCAN+rVV10": -2.26, "rev-vdW-DF2": -2.05, "optB88-vdW": -2.15, "RPBE": -1.12}, "agreement": "The slab's 3 methods with dispersion agree on the sign, and span 0.21 eV, or 9% of r²SCAN+rVV10's value. RPBE, without dispersion, has the same sign as r²SCAN+rVV10."}], "notes": ["On a 3×3 mesh of k-points, r²SCAN+rVV10 moves the first molecule's energy by +0.02 eV (1%).", "On a 3×3 mesh of k-points, r²SCAN+rVV10 moves the full layer's mean energy by +0.01 eV (0%).", "optB88-vdW's values are less sure, since the program warned of the cell with 11 molecules and the cell with 12 molecules (density in vacuum).", "rev-vdW-DF2's values are less sure, since the program warned of the cell with 11 molecules and the cell with 12 molecules (density in vacuum).", "RPBE's values are less sure, since the program warned of the cell with 11 molecules and the cell with 12 molecules (density in vacuum)."], "structure": {"about": "The full layer as r²SCAN+rVV10 relaxed it, in Å, without the hydrogens on carbon. The vacuum lies along +z.", "cell_in_the_plane": [[12.94, 0.0], [-5.99, 11.47]], "molecules": ["O -5.56 8.78 14.75; C -4.52 9.20 15.33; O -3.51 9.67 14.75", "O -0.27 2.99 14.75; C -0.29 4.11 15.33; O -0.31 5.22 14.75", "O -0.31 8.25 14.75; C 0.69 8.75 15.32; O 1.71 9.20 14.73", "O 2.48 1.37 14.75; C 2.48 2.49 15.33; O 2.43 3.60 14.75", "O 2.40 6.58 14.74; C 3.39 7.11 15.32; O 4.39 7.62 14.74", "O -0.74 13.72 14.73; C 0.29 14.13 15.32; O 1.30 14.62 14.74", "O 5.07 5.04 14.74; C 6.08 5.52 15.32; O 7.11 5.94 14.74", "O 7.98 0.58 14.72; C 8.96 1.09 15.32; O 9.96 1.61 14.75", "O 9.93 4.61 14.75; C 9.84 5.73 15.33; O 9.81 6.84 14.74", "O 4.68 10.45 14.74; C 5.68 10.94 15.33; O 6.69 11.44 14.75", "O -0.68 10.92 14.71; C -1.12 11.22 15.91; O -0.41 11.27 16.89"], "atoms_of_the_face_that_they_are_bonded_to": "W 2.36 3.81 12.67; W 2.16 6.51 12.67; W -0.56 8.16 12.69; W -0.80 10.93 12.76; W 5.03 2.17 12.65; W 4.84 4.91 12.65; W 4.64 7.67 12.67; W 1.94 9.29 12.67; W 7.74 0.52 12.65; W 7.52 3.29 12.66; W 7.32 6.02 12.66; W 4.44 10.36 12.67; W 10.20 1.68 12.67; W 10.00 4.38 12.67; W -3.07 7.10 12.67; W 7.15 8.72 12.67; W -0.02 0.04 12.67; W -0.24 2.74 12.68; W -0.35 5.46 12.68; W -3.29 9.85 12.68; W 2.48 1.09 12.69"}, "notes_on_the_results": {"doubts": ["By r²SCAN+rVV10 at 250 °C a lone molecule is about 10^2 times likelier to begin with another reaction (scission of one of its C–H bonds). So this form may be reached only by further steps, which weren't calculated."]}, "run_times": ["search for a layer's packing with the learned potential PET-MAD and D3(BJ), 16 runs (88 to 148 atoms): 145 to 569 s each on 32 vCPUs (AMD EPYC, Intel Xeon).", "r²SCAN+rVV10 relaxation, with the learned potential PET-MAD choosing the steps, 3 runs (84 to 124 atoms): 69 to 148 s each on 16 vCPUs (AMD EPYC, Intel Xeon).", "r²SCAN+rVV10 single point, with a search for lower electronic states, 19 runs (84 to 144 atoms): 630 to 3,482 s each on 16 vCPUs (AMD EPYC, Intel Xeon).", "anneals by molecular dynamics, and relaxations with a learned potential, and not DFT, 13 runs (88 to 144 atoms): 50 to 141 s each on one shared H100.", "r²SCAN+rVV10 start of a relaxation, with the learned potential PET-MAD choosing the steps, 64 runs (88 to 144 atoms): 96 to 929 s each on 16 vCPUs (AMD EPYC, Intel Xeon).", "r²SCAN+rVV10 relaxation of a molecule in the DFT code, with the learned potential PET-MAD choosing the steps, 2 runs (2 to 5 atoms): 11 to 34 s each on 8 vCPUs (AMD EPYC).", "r²SCAN+rVV10 single point of a molecule in the DFT code, with a search for lower electronic states, 2 runs (2 to 5 atoms): 18 to 20 s each on 8 vCPUs (AMD EPYC).", "search for a layer's weakest molecule with the learned potential PET-MAD and D3(BJ) (128 atoms): 68 s on 16 vCPUs (Intel Xeon).", "rev-vdW-DF2 single point, with a search for lower electronic states, 12 runs (84 to 132 atoms): 325 to 1,132 s each on 16 vCPUs (AMD EPYC, Intel Xeon).", "optB88-vdW single point, with a search for lower electronic states, 12 runs (84 to 132 atoms): 337 to 1,133 s each on 16 vCPUs (AMD EPYC, Intel Xeon).", "RPBE single point, with a search for lower electronic states, 12 runs (84 to 132 atoms): 383 to 1,249 s each on 16 vCPUs (AMD EPYC, Intel Xeon).", "rev-vdW-DF2 single point of a molecule in the DFT code, with a search for lower electronic states, 2 runs (2 to 5 atoms): 16 to 18 s each on 8 vCPUs (AMD EPYC).", "optB88-vdW single point of a molecule in the DFT code, with a search for lower electronic states, 2 runs (2 to 5 atoms): 16 to 17 s each on 8 vCPUs (AMD EPYC).", "RPBE single point of a molecule in the DFT code, with a search for lower electronic states, 2 runs (2 to 5 atoms): 9 s each on 8 vCPUs (AMD EPYC)."]}